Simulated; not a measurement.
{"formula": "Ti4Fe5Al", "space_group": "P4/mmm", "property": "orbital make-up of the electronic states", "method": {"name": "r²SCAN, with Löwdin's projections of the states", "program": "our DFT code", "known_error": "In our tests on 61 crystals, our DFT code and VASP agreed within 0.05 eV on a centre and 1 point on a share nine times in ten, but another choice of orbitals often changes a share by 10 to 60% of itself, and typically moves a centre by 0.1 eV, or by 0.3 for an early metal's d and 0.7 for a metal's p."}, "notes": ["Our DFT code projects the states on free atoms' orbitals, made orthogonal by Löwdin's method, and our own script averages over energy, so counts and shares are approximate.", "A shell's centre is the mean energy of the middle 80% of its filled states, over all its element's atoms, and its marks are the means around their 10% and 90% points. Its count includes its share of the bonds, so a formally empty shell has one too.", "Energies are from the Fermi level, and states are counted down to −12 eV, or −17 for Ti 3d and Al 3p. A shell may have gaps between its marks, so its centre is a mean and needn't be a level. Weight in a distant band can pull a mark far out, and the centre too.", "Densities of states are of both spins, and are converged to about 5%, except beside narrow peaks and in dips. Those at the Fermi level are averaged over about 0.1 eV, so beside a steep edge they take in its tail.", "The rest of the states lies in shells that aren't named, such as most elements' outer s, or in no orbital, as between the atoms. Most metals' empty p shells aren't projected on, so their neighbours' counts and shares take in part of that weight.", "The remaining notes are on the crystal's structure and ground state.", "r²SCAN puts the magnetic metals Cr, Fe and Co too low in energy beside many of their compounds, so one that has been made can seem unstable, most of all where that element is among its competing phases."], "structure": {"cell": {"a": 2.924, "c": 14.538}, "sites": [["Ti", "2g", 0, 0, 0.102], ["Ti", "2g", 0, 0, 0.306], ["Fe", "1c", 0.5, 0.5, 0], ["Fe", "2h", 0.5, 0.5, 0.2003], ["Fe", "2h", 0.5, 0.5, 0.4005], ["Al", "1b", 0, 0, 0.5]], "relaxed_in": "r²SCAN", "starting_structure": "a calculated one from the Alexandria database"}, "values": {"filled_shells": {"Ti 3d": {"electrons_per_atom": 2.9, "centre_eV": -2.05, "lower_mark_eV": -3.6, "upper_mark_eV": -0.8}, "Fe 3d": {"electrons_per_atom": 7.0, "centre_eV": -1.54, "lower_mark_eV": -3.0, "upper_mark_eV": -0.5}, "Al 3p": {"electrons_per_atom": 2.4, "centre_eV": -3.37, "lower_mark_eV": -6.7, "upper_mark_eV": -0.9}}, "states_at_the_fermi_level_per_eV_per_atom": 0.22, "mean_states_per_eV_per_atom_in_ranges_from_the_fermi_level": {"−1.5 to 0 eV": 1.6, "−0.3 to 0 eV": 0.57, "0 to 0.3 eV": 0.18, "0 to 1.5 eV": 0.65}, "shares_at_the_fermi_level_percent": {"Fe 3d": 47, "Ti 3d": 17, "Al 3p": 6, "the rest": 30}, "states_at_the_fermi_level_per_eV_per_atom_of_its_element": {"Ti 3d": 0.097, "Fe 3d": 0.21, "Al 3p": 0.13}}, "ground_state": {"method": "r²SCAN", "program": "our DFT code", "energy_above_hull_meV_per_atom": 50, "magnetic_order": "none"}, "notes_on_the_results": {"notes": ["Within 1.5 eV of the Fermi level the density of states, per eV and atom and averaged over about 0.1 eV, is highest (2.30) at −1.10 eV. It stays above half of that from −2.18 to −0.28 eV, which reaches beyond those 1.5 eV. Within 1.5 eV of the Fermi level it is lowest (0.14) at +0.50 eV."]}, "run_times": {"this_property": ["Our DFT code, r²SCAN single point with density of states (10 atoms, 432 k-points, 2,420-point k-mesh for the density of states): 20 s on 16 vCPUs (AMD EPYC)."]}}